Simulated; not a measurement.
{"material": "amorphous SiO₂/largely crystalline HfO₂ with an oxide layer of 50% Ta and 50% W, at 3.6×10¹⁴ cations/cm²", "family": "thinner and thicker dipole layers between amorphous silica and largely crystalline hafnia", "design": {"dopant": "W", "codopant": "Ta", "share": 50, "cations": 4}, "added_cations_1e14_per_cm2": {"Ta": 1.81, "W": 1.81}, "method": "Learned potentials made this structure. NEP89 quenched the two films, and PET-MAD relaxed them, and then, with every mass set to 25 u, melted the middle of the stack at 5000 K, held it at 3200 K for 4.5 ps, cooled it to 1400 K in 9 ps and then to 100 K, and relaxed it. r²SCAN at 500 eV (PAW, Γ point, dipole correction) then relaxed it for up to 12 steps, towards 0.12 eV/Å. Atoms tagged 0 stayed where the potentials put them, and those tagged 2 moved as one body. The undoped stacks' and crystalline oxides' values were calculated beforehand in the DFT code, with the same PAW files. A threshold shift is the vacuum step of a blank, which is the same stack with a layer of HfO₂, less this stack's. The blank's layer has as many cations as this one. What HSE06 adds to the blank is taken from a blank with eight. No cell was tested for whether bonds still join the silica to the hafnia.", "check_against_measurements": "At this dose the method failed its check. With La, Al and Y, mean shifts from the blank were 0.165 V off, where predicting no shift gives 0.166, though the three came out in the measured order. From the stack with no layer, which wasn't the check's zero, they were 0.05 V off. The measured values were interpolated or scaled from other doses, and the other elements and quantities are unchecked at this one. Measured with Ta alone, in other stacks: about +0.1 V from a cap of unknown dose (Sato et al., VLSI Symposium 2008). No measured shift was compared for W.", "limits": "There is no silicon channel, gate metal or fixed charge, and the layer was put at the interface by hand. The potentials have no explicit long-range electrostatics. PET-MAD's energies favour large dipoles more than r²SCAN's do, so it probably exaggerates differences between layers. The slab's free faces can set its gap. The melt's height is fixed by an assumed volume for each oxide, which the added thickness mostly repeats.", "note": "This is one small glass. Its step scatters from glass to glass by 0.6 to 1.2 V, depending on the layer, so only the mean of many is a prediction. A state's shares are as the DFT code divides it among the atoms, and another division would give other shares.", "zero_of_the_shifts": "The blank only adds HfO₂ to HfO₂, which should shift nothing, yet its vacuum step lies 0.21 ± 0.05 V from that of the stack with no layer, for an unknown cause. So the zero of these shifts is unsure by about that much, and those from the blank were mostly more negative than the measured ones. This layer's mean shift is negative from the blank and positive from the stack with no layer, so the calculation doesn't show which way it moves a threshold.", "threshold_shift_of_all_cells_V": {"mean": -0.165, "standard_error": 0.078, "cells": 126, "mean_from_the_stack_with_no_layer": 0.047}, "r2SCAN": {"vacuum_step_hafnia_less_silica_eV": 0.902, "slab_gap_eV": 1.88, "highest_filled_state_shares": {"O": 0.95, "Si": 0.0, "Hf": 0.05, "Ta": 0.0, "W": 0.0}, "lowest_empty_state_shares": {"O": 0.48, "Si": 0.52, "Hf": 0.0, "Ta": 0.0, "W": 0.0}, "threshold_shift_V": -2.075, "largest_force_left_eV_per_angstrom": 0.283, "dopants": {"Ta": {"effective_coordination_number": 4.59, "oxygen_bond_angstrom": 1.928, "share_of_its_oxygens_on_Si": 0.11, "share_of_its_oxygens_on_Hf": 0.78}, "W": {"effective_coordination_number": 4.95, "oxygen_bond_angstrom": 1.874, "share_of_its_oxygens_on_Si": 0.4, "share_of_its_oxygens_on_Hf": 0.4}}, "Si_O_Si_bridges": 42, "oxygens_on_one_Si": 11, "O_O_bonds": 0}, "structure_from_the_learned_potentials": {"cell_angstrom": [10.5, 10.5, 29.0], "elements": "O Si O Si O O O Si O O Si Si O O Si Si O Si O Si O O O O O O Si O O Si Si O Si O O O O O O O O O Si O Si Si Si Si O O O O O O O O Si Si O O O O Si Si O O Si O O O O Si O O Hf O Hf O O O O O O O Hf Hf O Hf O O O O O O O O O O O Hf O Hf O O O Hf Hf O Hf O Hf O O O O Hf O O O O O Hf Hf Hf O Hf O Hf O O O O O Hf Hf O Hf Hf Hf O Hf O Hf O O O O O O O Ta W O O O O Ta O W", "tags": "100110101110011100010110001110011100100000011001011110001000101100111110121121111111111222122111222222212111222122212121222111112221211222211122111111111111111", "positions_angstrom": [[10.266, 5.642, 18.364], [8.084, 5.656, 6.842], [2.458, 1.23, 8.039], [0.38, 9.021, 14.783], [4.218, 6.429, 10.204], [4.621, 7.228, 5.748], [2.189, 2.784, 10.182], [8.967, 0.831, 7.427], [3.676, 7.801, 12.43], [5.009, 0.803, 15.136], [1.226, 2.004, 11.276], [7.81, 8.662, 7.044], [7.625, 8.585, 8.677], [8.409, 6.98, 10.786], [3.225, 6.546, 11.54], [6.281, 8.903, 9.475], [8.011, 5.58, 8.471], [2.859, 3.557, 6.01], [8.404, 7.239, 6.516], [8.177, 8.397, 11.499], [5.014, 1.647, 7.485], [2.172, 1.183, 15.234], [10.339, 2.739, 11.444], [6.356, 9.006, 6.412], [0.539, 3.223, 8.207], [4.599, 8.04, 8.211], [6.188, 2.266, 11.566], [8.962, 4.555, 10.556], [5.471, 6.294, 13.566], [5.016, 5.669, 6.162], [3.93, 6.607, 8.637], [6.564, 8.722, 11.001], [1.228, 7.372, 9.483], [3.353, 5.215, 12.431], [9.648, 1.973, 6.478], [4.716, 5.544, 7.739], [0.955, 0.508, 10.752], [10.43, 6.488, 9.195], [6.643, 5.344, 6.078], [5.637, 10.237, 9.001], [2.336, 6.854, 8.395], [2.965, 3.714, 7.621], [6.07, 1.26, 8.632], [7.788, 2.4, 11.628], [4.649, 7.704, 13.727], [10.417, 3.417, 6.688], [4.815, 8.59, 6.682], [2.014, 0.603, 13.706], [9.85, 0.458, 8.721], [9.246, 9.449, 10.834], [3.982, 4.664, 15.44], [1.818, 1.892, 12.743], [1.766, 6.936, 10.946], [3.967, 4.629, 5.415], [7.546, 1.38, 7.985], [0.984, 8.976, 9.286], [4.949, 0.129, 13.635], [3.644, 0.997, 6.896], [3.87, 9.921, 6.466], [9.304, 4.615, 6.458], [5.49, 3.691, 11.908], [1.226, 3.705, 5.706], [8.991, 5.915, 9.742], [8.98, 3.486, 11.751], [8.76, 9.914, 6.639], [3.258, 1.998, 5.65], [10.458, 10.076, 9.931], [5.494, 9.091, 13.741], [5.843, 2.059, 9.984], [10.261, 7.587, 14.433], [0.788, 10.047, 13.553], [2.073, 2.758, 8.573], [7.253, 3.856, 16.74], [3.298, 9.173, 21.764], [8.306, 7.922, 14.979], [6.91, 9.286, 18.579], [1.545, 8.059, 22.049], [1.654, 7.924, 19.958], [3.83, 9.617, 17.288], [7.179, 5.265, 18.79], [3.914, 2.885, 13.81], [2.684, 1.933, 17.497], [5.186, 2.839, 19.814], [4.582, 4.736, 17.899], [3.348, 1.609, 19.393], [3.348, 8.654, 19.068], [9.537, 9.635, 15.548], [10.296, 0.146, 23.152], [8.544, 4.244, 23.578], [5.043, 4.243, 23.585], [8.55, 7.53, 17.437], [8.547, 1.438, 23.527], [1.548, 9.498, 23.576], [5.016, 7.922, 19.92], [8.566, 7.762, 19.996], [3.91, 7.458, 15.141], [10.295, 9.174, 21.763], [8.544, 9.496, 23.578], [5.045, 6.686, 23.528], [3.297, 5.393, 23.154], [10.292, 1.396, 21.567], [3.298, 0.143, 23.155], [1.542, 6.688, 23.521], [8.426, 2.504, 19.852], [1.541, 1.439, 23.524], [10.157, 1.619, 19.458], [10.377, 7.398, 19.18], [5.738, 7.053, 17.318], [6.796, 0.144, 23.154], [3.298, 3.924, 21.763], [8.544, 2.808, 22.052], [2.234, 10.432, 19.147], [6.792, 3.925, 21.765], [3.297, 1.397, 21.572], [5.046, 9.494, 23.581], [3.757, 2.48, 15.828], [6.79, 6.647, 21.572], [9.631, 4.052, 16.008], [6.793, 9.175, 21.762], [1.505, 2.476, 19.93], [10.295, 6.646, 21.568], [8.544, 8.059, 22.052], [6.794, 5.393, 23.156], [1.644, 0.033, 17.113], [2.96, 7.045, 17.821], [8.808, 9.781, 17.491], [8.99, 10.444, 19.576], [5.714, 10.436, 17.003], [1.548, 4.246, 23.578], [3.297, 6.647, 21.57], [5.049, 1.437, 23.53], [6.369, 3.961, 14.306], [8.547, 6.685, 23.522], [8.652, 5.468, 17.24], [6.784, 7.318, 19.157], [10.296, 3.922, 21.763], [5.045, 8.057, 22.053], [1.547, 2.808, 22.051], [10.296, 5.394, 23.151], [0.183, 8.973, 17.961], [7.061, 0.607, 19.666], [5.223, 2.226, 17.173], [5.044, 2.806, 22.055], [6.794, 1.399, 21.57], [5.724, 1.018, 12.495], [8.229, 1.952, 14.842], [8.028, 5.996, 15.336], [1.65, 9.101, 15.748], [7.1, 9.349, 16.037], [10.377, 0.981, 17.56], [4.188, 6.348, 16.669], [8.229, 3.649, 14.945], [7.369, 1.024, 17.73], [3.406, 10.451, 13.219], [5.001, 0.309, 19.264], [8.065, 8.389, 13.057], [6.012, 3.705, 18.263], [8.898, 4.135, 13.228], [4.807, 4.436, 13.516]]}, "structure_after_r2SCAN": {"cell_angstrom": [10.5, 10.5, 29.0], "elements": "O Si O Si O O O Si O O Si Si O O Si Si O Si O Si O O O O O O Si O O Si Si O Si O O O O O O O O O Si O Si Si Si Si O O O O O O O O Si Si O O O O Si Si O O Si O O O O Si O O Hf O Hf O O O O O O O Hf Hf O Hf O O O O O O O O O O O Hf O Hf O O O Hf Hf O Hf O Hf O O O O Hf O O O O O Hf Hf Hf O Hf O Hf O O O O O Hf Hf O Hf Hf Hf O Hf O Hf O O O O O O O Ta W O O O O Ta O W", "tags": "100110101110011100010110001110011100100000011001011110001000101100111110121121111111111222122111222222212111222122212121222111112221211222211122111111111111111", "positions_angstrom": [[10.968, 5.963, 18.206], [8.084, 5.656, 6.842], [2.458, 1.23, 8.039], [0.826, 9.223, 14.861], [4.282, 6.492, 10.196], [4.621, 7.228, 5.748], [2.22, 2.817, 10.158], [8.967, 0.831, 7.427], [3.857, 7.88, 12.486], [5.46, 0.994, 15.098], [1.354, 2.048, 11.332], [7.81, 8.662, 7.044], [7.625, 8.585, 8.677], [8.426, 6.874, 10.828], [3.367, 6.623, 11.594], [6.343, 8.951, 9.539], [8.011, 5.58, 8.471], [2.859, 3.557, 6.01], [8.404, 7.239, 6.516], [8.279, 8.326, 11.53], [5.014, 1.647, 7.485], [2.604, 1.396, 15.22], [10.615, 2.914, 11.792], [6.356, 9.006, 6.412], [0.539, 3.223, 8.207], [4.599, 8.04, 8.211], [6.453, 2.343, 11.526], [9.226, 4.428, 10.324], [5.788, 6.423, 13.399], [5.016, 5.669, 6.162], [3.93, 6.607, 8.637], [6.662, 8.701, 11.042], [1.248, 7.366, 9.518], [3.611, 5.288, 12.452], [9.648, 1.973, 6.478], [4.716, 5.544, 7.739], [0.874, 0.611, 10.774], [10.43, 6.488, 9.195], [6.643, 5.344, 6.078], [5.637, 10.237, 9.001], [2.336, 6.854, 8.395], [2.965, 3.714, 7.621], [6.07, 1.26, 8.632], [8.064, 2.425, 11.527], [4.962, 7.808, 13.706], [10.417, 3.417, 6.688], [4.815, 8.59, 6.682], [2.414, 0.749, 13.727], [9.85, 0.458, 8.721], [9.291, 9.375, 10.78], [4.44, 4.828, 15.436], [2.252, 1.902, 12.614], [1.879, 6.98, 10.972], [3.967, 4.629, 5.415], [7.546, 1.38, 7.985], [0.984, 8.976, 9.286], [5.328, 0.23, 13.655], [3.644, 0.997, 6.896], [3.87, 9.921, 6.466], [9.304, 4.615, 6.458], [5.86, 3.813, 11.876], [1.226, 3.705, 5.706], [9.021, 5.875, 9.725], [9.183, 3.582, 11.681], [8.76, 9.914, 6.639], [3.258, 1.998, 5.65], [10.478, 10.094, 9.935], [5.839, 9.181, 13.69], [5.958, 2.083, 9.983], [10.636, 7.823, 14.508], [1.165, 10.226, 13.6], [2.073, 2.758, 8.573], [8.013, 3.998, 16.624], [4.152, 9.561, 21.729], [8.691, 8.203, 15.058], [7.609, 9.612, 18.515], [2.4, 8.447, 22.015], [2.483, 8.279, 19.958], [4.438, 9.913, 17.254], [7.921, 5.487, 18.66], [4.265, 3.036, 13.77], [3.2, 2.177, 17.466], [6.07, 2.948, 19.777], [5.446, 4.886, 17.85], [4.05, 1.928, 19.33], [4.176, 9.042, 19.119], [10.04, 9.883, 15.67], [11.15, 0.534, 23.118], [9.399, 4.632, 23.544], [5.898, 4.631, 23.551], [9.06, 7.785, 17.3], [9.402, 1.826, 23.493], [2.402, 9.886, 23.541], [5.857, 8.22, 19.9], [9.379, 8.096, 19.886], [4.429, 7.552, 15.2], [11.149, 9.562, 21.728], [9.399, 9.884, 23.544], [5.899, 7.074, 23.494], [4.151, 5.781, 23.12], [11.147, 1.784, 21.533], [4.152, 0.531, 23.12], [2.397, 7.075, 23.486], [9.408, 3.062, 19.837], [2.396, 1.827, 23.49], [10.926, 1.946, 19.472], [11.237, 7.55, 19.3], [6.392, 7.314, 17.303], [7.65, 0.532, 23.12], [4.152, 4.312, 21.729], [9.398, 3.196, 22.018], [2.904, 10.759, 19.157], [7.646, 4.312, 21.73], [4.152, 1.785, 21.538], [5.9, 9.882, 23.547], [4.206, 2.713, 15.798], [7.644, 7.035, 21.538], [10.24, 4.531, 15.6], [7.647, 9.563, 21.728], [2.32, 2.851, 19.9], [11.15, 7.034, 21.533], [9.398, 8.447, 22.017], [7.648, 5.78, 23.122], [2.285, 0.247, 17.118], [3.733, 7.297, 17.951], [9.562, 9.968, 17.669], [9.584, 10.865, 19.619], [6.297, 10.786, 16.973], [2.403, 4.633, 23.543], [4.151, 7.035, 21.536], [5.903, 1.825, 23.496], [6.738, 4.114, 14.318], [9.401, 7.073, 23.488], [9.339, 5.743, 17.102], [7.559, 7.574, 19.065], [11.151, 4.31, 21.728], [5.9, 8.444, 22.019], [2.402, 3.196, 22.016], [11.151, 5.781, 23.117], [0.827, 9.138, 18.068], [7.586, 0.836, 19.724], [5.686, 2.45, 17.125], [5.899, 3.194, 22.02], [7.648, 1.786, 21.536], [6.038, 1.098, 12.464], [8.926, 2.368, 14.525], [8.372, 6.249, 15.298], [2.144, 9.293, 15.762], [7.552, 9.718, 15.943], [11.009, 1.153, 17.584], [4.849, 6.503, 16.771], [8.72, 4.046, 14.742], [7.752, 1.588, 17.923], [3.779, 10.524, 13.295], [5.552, 0.397, 19.35], [8.332, 8.405, 13.079], [6.869, 3.767, 18.162], [8.969, 4.578, 12.93], [5.176, 4.571, 13.49]]}, "run_times": ["melt and quench of 2 cells with the learned potential PET-MAD, 64 runs (159 atoms): 2,509 to 5,052 s each on 4 vCPUs (AMD EPYC, Intel Xeon).", "r²SCAN relaxation, 128 runs (159 atoms): 104 to 680 s each on 16 vCPUs (AMD EPYC, Intel Xeon).", "HSE06 single point, 4 runs (159 atoms): 399 to 726 s each on 16 vCPUs (AMD EPYC)."]}